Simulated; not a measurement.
{"formula": "Ni3Cu2Zn2", "space_group": "C2/m", "property": "orbital make-up of the electronic states", "method": {"name": "r²SCAN, with Löwdin's projections of the states", "program": "our DFT code", "known_error": "In our tests on 61 crystals, our DFT code and VASP agreed within 0.05 eV on a centre and 1 point on a share nine times in ten, but another choice of orbitals often changes a share by 10 to 60% of itself, and typically moves a centre by 0.1 eV, or by 0.3 for an early metal's d and 0.7 for a metal's p."}, "notes": ["Our DFT code projects the states on free atoms' orbitals, made orthogonal by Löwdin's method, and our own script averages over energy, so counts and shares are approximate.", "A shell's centre is the mean energy of the middle 80% of its filled states, over all its element's atoms, and its marks are the means around their 10% and 90% points. Its count includes its share of the bonds, so a formally empty shell has one too.", "In our tests against measurement (in arXiv:1505.05245 and arXiv:2007.11150), r²SCAN put the d states of Zn and Cd 1.6 to 3.2 eV too high.", "Energies are from the Fermi level, and states are counted down to −12 eV, or −17 for Zn 3d. A shell may have gaps between its marks, so its centre is a mean and needn't be a level. Weight in a distant band can pull a mark far out, and the centre too.", "Densities of states are of both spins, and are converged to about 5%, except beside narrow peaks and in dips. Those at the Fermi level are averaged over about 0.1 eV, so beside a steep edge they take in its tail.", "The rest of the states lies in shells that aren't named, such as most elements' outer s, or in no orbital, as between the atoms. Most metals' empty p shells aren't projected on, so their neighbours' counts and shares take in part of that weight."], "caution": "The crystal's structure or ground state is in some doubt; see the notes after the results.", "values": {"filled_shells": {"Ni 3d": {"electrons_per_atom": 9.0, "centre_eV": -1.76, "lower_mark_eV": -3.6, "upper_mark_eV": -0.6}, "Cu 3d": {"electrons_per_atom": 9.8, "centre_eV": -3.23, "lower_mark_eV": -4.4, "upper_mark_eV": -1.9}, "Zn 3d": {"electrons_per_atom": 10.0, "centre_eV": -7.57, "lower_mark_eV": -7.9, "upper_mark_eV": -6.9}}, "states_at_the_fermi_level_per_eV_per_atom": 0.59, "mean_states_per_eV_per_atom_in_ranges_from_the_fermi_level": {"−1.5 to 0 eV": 1.39, "−0.3 to 0 eV": 0.62, "0 to 0.3 eV": 0.56, "0 to 1.5 eV": 0.37}, "shares_at_the_fermi_level_percent": {"Ni 3d": 69, "Cu 3d": 5, "Zn 3d": 1, "the rest": 25}, "states_at_the_fermi_level_per_eV_per_atom_of_its_element": {"Ni 3d": 0.95, "Cu 3d": 0.1, "Zn 3d": 0.012}}, "structure": {"cell": {"a": 7.905, "b": 3.598, "c": 5.68, "beta": 98.24}, "sites": [["Ni", "2a", 0, 0, 0], ["Ni", "4i", 0.2831, 0, 0.8601], ["Cu", "4i", 0.1441, 0, 0.4259], ["Zn", "4i", 0.4277, 0, 0.2736]], "relaxed_in": "r²SCAN", "starting_structure": "a calculated one from the Alexandria database"}, "ground_state": {"method": "r²SCAN", "program": "our DFT code", "energy_above_hull_meV_per_atom": 53, "magnetic_order": "ferromagnetic", "kind_of_order_is_decided_in_this_method": false}, "notes_on_the_results": {"notes": ["Within 1.5 eV of the Fermi level the density of states, per eV and atom and averaged over about 0.1 eV, is highest (2.05) at −1.00 eV. Within 1.5 eV of the Fermi level it is lowest (0.26) at the upper end of that range.", "The remaining notes are on the crystal's structure and ground state.", "The magnetic order is undecided, since the lowest states are too close to rank with confidence. DFT often gives a metal weak moments that the real one lacks, so this one's may not be real."]}, "run_times": {"this_property": ["Our DFT code, r²SCAN single point with density of states (7 atoms, 847 k-points, 4,800-point k-mesh for the density of states, spin-polarised): 2.1 min on 16 vCPUs (AMD EPYC)."]}}